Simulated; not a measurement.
{"formula": "YOs3O9", "space_group": "P2_1/m", "property": "relaxed structure and formation energy", "method": {"name": "r²SCAN", "program": "dft", "known_error": "On oxides and halides in our tests, it missed measured formation enthalpies by 0.07 eV per atom and volumes by 1% on average. Its competing phases and elements may have used any of our builds. Put on one zero, their energies agreed within 0.13 meV per atom in nine of ten, but about one magnetic run in fifty ended in another state."}, "notes": ["A learned potential took the relaxation's first steps, and DFT finished it. No distortion of lower symmetry was looked for, except any that an order of spins or orbitals brings, so the crystal may be unstable against one.", "The values with spin–orbit coupling rest on a further run, with no atom moved and the spins started along c. All the others leave it out.", "The hull is built from a list of measured and predicted phases of these elements, in the same method. Most of those were relaxed by a learned potential and then loosely by DFT, which in a few left the potential's cell as it was.", "In our tests the cohesive energies of 22 transition metals missed by 0.4 eV per atom on average, and a compound carries its elements' errors in proportion.", "A label such as Os1 counts that element's sites, in the structure's order.", "The formation energy is relative to hcp Y (ferromagnetic in r²SCAN, unlike the real metal; the moments lower that metal by about 40 meV per Y atom), hcp Os and O₂ molecules.", "Our list of phases has no other structure of this formula, so none was compared.", "A non-collinear magnetic order, of which none was calculated, may be lower.", "Its gap is called direct or indirect in the zone of the magnetic cell, which is twice as large as the crystal's primitive cell and folds its bands.", "Its band edges weren't searched for again with spin–orbit coupling, so its gap with that may be too wide. Its two gaps alone don't show whether spin–orbit coupling has inverted the bands.", "With spin–orbit coupling a gap in r²SCAN is usually too narrow, unless the bands are inverted, so it needn't be nearer the real one than the gap without.", "The magnetic orders were compared without spin–orbit coupling, which is strong on Os, and can change which is lowest.", "r²SCAN can choose the wrong magnetic order, or give one to a crystal that really has none."], "caution": "Some of these results are doubtful; see the notes after them.", "values": {"formation_energy_eV_per_atom": -1.666, "energy_above_hull_meV_per_atom": 0, "cohesive_energy_eV_per_atom": 5.82, "band_gap_eV": 0.37, "gap_is_direct": false, "least_direct_gap_eV": 0.38, "density_g_per_cm3": 8.72, "volume_Å3_per_atom": 11.77, "magnetic_order": "antiferromagnetic", "kind_of_order_is_decided_in_this_method": true, "net_moment_μB_per_formula_unit": 0.0, "formation_energy_with_spin_orbit_eV_per_atom": -1.672, "band_gap_with_spin_orbit_eV": 0.25, "dimensions_of_bonding": 3, "is_polar": false, "nearest_neighbours_Å": {"Os–O": 1.84, "Y–O": 2.27}, "neighbours": {"Y": "8 O at 2.27 to 2.45 Å [1 more O at 3.30 Å]", "Os1": "6 O (2 at 1.89, 2 at 1.90 and 2 at 1.98 Å) [OsO₆ octahedron]", "Os2": "6 O at 1.84 to 2.05 Å [OsO₆ octahedron, uneven bonds, angles 79 to 103°]", "O1 and O6": "2 Os at 1.84 to 1.90 Å (148° apart)", "O2, O3 and O4": "2 Os at 1.92 to 1.98 Å (133 to 142° apart) and 1 Y at 2.27 to 2.37 Å", "O5": "2 Os at 2.04 and 2.05 Å (101° apart) and 2 Y at 2.34 and 2.45 Å"}, "shortest_distances_of_other_pairs_Å": {"Os–Os": 3.16, "Y–Os": 3.28, "Y–Y": 3.86}, "lowest_mixture_of_other_formulas": [{"formula": "Os2O5", "space_group": "C2/c", "share_of_atoms": 0.538, "formation_energy_eV_per_atom": -1.088, "structure_is_from": "OQMD"}, {"formula": "YOsO4", "space_group": "P-1", "share_of_atoms": 0.462, "formation_energy_eV_per_atom": -2.334, "structure_is_from": "our own calculations"}], "energy_above_that_mixture_meV_per_atom": -3}, "structure": {"cell": {"a": 5.197, "b": 7.324, "c": 8.057, "beta": 94.22}, "sites": [["Y", "2e", 0.0337, 0.25, 0.4294], ["Os", "2a", 0, 0, 0], ["Os", "4f", 0.464, 0.0045, 0.6933], ["O", "2e", 0.097, 0.25, 0.9863], ["O", "2e", 0.3323, 0.25, 0.6625], ["O", "2e", 0.4136, 0.25, 0.3068], ["O", "4f", 0.1505, 0.5632, 0.7883], ["O", "4f", 0.259, 0.5415, 0.4707], ["O", "4f", 0.314, 0.5524, 0.1229]], "relaxed_in": "r²SCAN", "before_relaxation": {"source": "a guess, made by putting other elements into another crystal's structure, and relaxing or resizing it with learned potentials", "space_group": "P2_1/m", "cell": {"a": 5.192, "b": 7.321, "c": 8.042, "beta": 94.65}, "sites": [["Y", "2e", 0.0318, 0.25, 0.4291], ["Os", "2a", 0, 0, 0], ["Os", "4f", 0.4623, 0.0043, 0.693], ["O", "2e", 0.0901, 0.25, 0.9798], ["O", "2e", 0.3382, 0.25, 0.6667], ["O", "2e", 0.4201, 0.25, 0.3122], ["O", "4f", 0.1463, 0.5646, 0.7873], ["O", "4f", 0.2612, 0.5417, 0.4711], ["O", "4f", 0.3139, 0.5439, 0.1232]]}}, "notes_on_the_results": {"notes": ["Through its 8 O, Y shares edges with 2 Y and 6 Os, and corners with 4 Os. Through its 6 O, Os1 shares corners with 2 Y and 6 Os (Os–O–Os 133 to 148°). Through its 6 O, Os2 shares edges with 3 Y and 1 Os, and corners with 1 Y and 4 Os (Os–O–Os 133 to 148°).", "The relaxed crystal is itself among the listed phases, one built by analogy with a form of CaOs₃O₉.", "Without a U, the gap in r²SCAN of a compound with moments on an open d shell can be several times too narrow."]}, "run_times": {"relaxation_and_ground_state": ["The learned potential PET-MAD, first guess at the structure, which DFT may not use (26 atoms): 13 s on 4 vCPUs (AMD EPYC).", "r²SCAN single point, 7 runs (spin-polarised): from 36 s (26 atoms, 36 k-points) to 8.6 min (52 atoms, 48 k-points, light settings) on 16 vCPUs (Intel Xeon), summing to 29 min.", "r²SCAN relaxation, 6 runs (spin-polarised): from 51 s (26 atoms, 60 k-points, 6 steps) to 3.8 min (26 atoms, 126 k-points, 7 steps) on 16 vCPUs (Intel Xeon), summing to 13 min.", "r²SCAN single point, 24 runs: from 11 s (26 atoms, 90 k-points, light settings) to 85 s (52 atoms, 72 k-points, spin-polarised) on 16 vCPUs (Intel Xeon), summing to 17 min.", "r²SCAN single point with band energies, 4 runs (52 atoms, spin-polarised): from 47 s (24 k-points, bands at 15 k-points) to 2.6 min (72 k-points, bands at 67 k-points) on 16 vCPUs (Intel Xeon), summing to 6.4 min.", "r²SCAN+SOC single point with band energies (52 atoms, 24 k-points, bands at 15 k-points): 3.5 min on 16 vCPUs (Intel Xeon).", "Together these used 18 vCPU-hours."]}}